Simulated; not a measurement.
{"property": "hyperfine couplings of a paramagnetic defect, as ESR and ENDOR would see them", "host": "α-Al₂O₃", "formula": "Al2O3", "defect": "Hf on a site of Al next to a vacancy of O", "symbol": "Hf_Al–v_O", "charge": -1, "spin_S": "1", "method": "Every coupling is calculated by DFT, and not measured, in the plane-wave PAW program VASP 6.6.1 (a patched build), with the tensors as in Szász, Hornos, Marsman and Gali (Phys. Rev. B 88, 075202). Each is under its method's name: the screened hybrid HSE06; DD-PBE0, an unscreened hybrid with a share of 1/ε∞ = 0.322 of exact exchange (with ε∞ from r²SCAN in our DFT code); the meta-GGA r²SCAN; or the GGA PBEsol. With less exact exchange a trapped carrier tends to spread further. The cell has 190 sites, on r²SCAN's lattice from our DFT code, with the Γ point alone, a cutoff of 400 eV and the PAW files Al_GW, Hf_sv and O. The starting structure and the spin came from an earlier search over sites, shapes and spins, in r²SCAN and HSE06 in our DFT code. HSE06 relaxed it at that spin, aiming at forces under 0.05 eV/Å. Each method was then made self-consistent at that one structure and spin, from HSE06's orbitals. The contact term includes VASP's perturbative term for the core's polarisation at O, which VASP finds with a GGA's potential in every method. It leaves out the frozen core's polarisation at Al and Hf. No quadrupole coupling is given for Hf, as the field gradient there depends too much on the PAW file or on spin–orbit coupling. No zero-field splitting is given, since this method can't give one for spins on heavier atoms or on separate anions. The calculation is scalar-relativistic, with no spin–orbit coupling, and so has no g shift and no orbital term. It has no vibrations either. Nuclear spins, moments and abundances are from EasySpin's table, after Stone (IAEA INDC(NDS)-0658 and 0650).", "lab_check": "Couplings of a host's own d metal, or of a guest like it, with spin in its d shell are hardly checked, and may be as poor as those of other transition metals. For transition-metal guests' own nuclei, the method missed its check against 28 measured couplings: HSE06's median error in a coupling's size was 39%, with 8 within 30%. DD-PBE0's was 39%, r²SCAN's 51% and PBEsol's 48%. Even the 16 d³ and d⁵ ions of V to Fe, which have little orbital moment, were all too small in size in HSE06, by 30 to 57%. The 5 d⁷ and d⁸ ions of Co, Ni and Cu, whose orbital term is left out, were all too large, by 15 to 216%. For nuclei other than transition-metal guests' own, the method passed its check against 73 measured couplings of 45 centres: HSE06's median error in a coupling's size was 7%, with 65 within 30%. DD-PBE0's was 7%, r²SCAN's 10% and PBEsol's 19%. HSE06's median error in 16 measured quadrupole couplings' sizes was 8%, and 58 of 71 centres had the point group of their source's model. Signs weren't checked, and many of the measured values were read from abstracts or from others' tables. Another 8 measured centres have no finished calculation.", "known_error": "In tests in HSE06 on a few centres, the largest coupling of the atom with the most spin changed by up to 7% in a cell twice as large (5 centres, in SiC, AlN, Si₃N₄ and HfO₂), by up to 3% with a higher cutoff and finer grids (9 centres), and by under 1% when relaxed further (10). In the first two of those tests, weaker couplings changed by up to 11% and 6%. All of those were at the Γ point. For five more centres in smaller cells of InGaZnO₄, In₂O₃ and ZnO, three of them at a mean-value point, the higher cutoff and finer grids changed none by over 4%. In narrower gaps the spin reaches further, and the errors are larger: for Se⁺ in Si, in PBEsol, 512 sites on a mesh changed the nearest Si's coupling by about 20%, and a weaker one by over a factor of two. Each PAW file was tested on a few small radicals or free ions, against all-electron X2C in PySCF in the same functional, with the coupling's operator by our own code. Each isotope below has VASP's error in a for the worst test with s-like spin, and for the worst with pure p or d spin, whose a comes from polarisation alone, where there was such a test. Those errors are percentages of the all-electron HSE06 value, and a positive one lies on the side away from zero. With p or d spin, much of r²SCAN's and PBEsol's difference from HSE06 in a is this error in the core's treatment, so b and the atoms' spins compare the functionals more fairly. The field gradients weren't tested in that way. Quadrupole couplings of B, Zn, Ga, Ge and In may be somewhat off. Searching 61 defects again, with three times the random moves, found a lower state at 7 of their 183 stable charges (4%).", "definitions": "Couplings are for H = S·A·I, with the state's whole spin S, and include the sign of the isotope's magnetic moment. The isotropic part a is the contact term. The axial part b is half of the dipolar principal value of largest size, so an axial tensor has a + 2b along its axis and a − b across it. At g = 2, 28.0 MHz splits a line by 1 mT. Vzz is the electric field gradient's principal value of largest size, and η is |Vxx − Vyy|/|Vzz|. In the methods other than HSE06, b and Vzz are from the principal values whose axes lie nearest to HSE06's. An atom's spin is the net spin, in electrons, of all the space that is nearer to it than to any other atom, so a vacancy's is shared among its neighbours. The parts by angular momentum are those within its PAW sphere, which misses much of a diffuse orbital and can take in some of a neighbour's. Places are in Å from the defect's middle. They and the axes are in the Cartesian frame of the primitive cell below. A small v is a vacancy.", "notes": ["Another state, with S = 0, was relaxed too, and in HSE06 lies 0.06 eV above this one, which is too close to tell which is the ground state.", "Spin lies in the d shell of Hf. Except in high-spin d⁵ and octahedral d³, the missing orbital term can change its couplings by up to a factor of three, or even their sign.", "The quadrupole coupling of Al may be somewhat too small, through its PAW file."], "structure_in_HSE06": {"in_words": "One Hf lies 0.40 Å from a 6-fold site of Al, with 5 O at 2.09 to 2.40 Å and 1 Al at 2.65 Å. A 4-fold site of O is empty, 1.47 Å from the Hf.", "atoms_as_element_x_y_z_spin": ["Hf 0.36 -0.56 0.30 0.97", "Al 0.52 1.86 -1.06 0.19", "Al -1.74 0.54 -1.57 0.09", "Al -1.88 0.62 1.06 0.20", "O -0.27 -2.44 -0.36 0.04", "O 2.35 -0.66 -0.36 0.04", "O -0.99 -0.79 1.96 0.05", "O 1.34 0.51 1.93 0.05", "O 1.28 -2.10 1.90 0.01", "O -2.58 1.85 -0.27 0.00"]}, "spin_on_all_atoms_by_element": {"HSE06": {"Al": 0.52, "Hf": 0.97, "O": 0.51}, "DD-PBE0": {"Al": 0.52, "Hf": 0.98, "O": 0.5}, "r²SCAN": {"Al": 0.52, "Hf": 0.97, "O": 0.51}, "PBEsol": {"Al": 0.55, "Hf": 0.91, "O": 0.54}}, "isotopes": {"¹⁷⁷Hf": {"I": "7/2", "γ/2π_MHz/T": 1.728, "Q_barn": 3.37, "natural_abundance_percent": 18.6, "tests_on_radicals": {"with pure d spin": "none", "with s-like spin": {"all_electron_a_in_HSE06_MHz": 511, "VASP's_error_percent": {"HSE06": 10, "r²SCAN": 10, "PBEsol": 12}}, "VASP's_error_in_b_in_HSE06_percent": -7}}, "²⁷Al": {"I": "5/2", "γ/2π_MHz/T": 11.103, "Q_barn": 0.1466, "natural_abundance_percent": 100.0, "tests_on_radicals": {"with s-like spin": {"all_electron_a_in_HSE06_MHz": 640, "VASP's_error_percent": {"HSE06": -1, "r²SCAN": -5, "PBEsol": 0}}, "with pure p spin": {"all_electron_a_in_HSE06_MHz": -118, "VASP's_error_percent": {"HSE06": 4, "r²SCAN": 11, "PBEsol": -4}}, "VASP's_error_in_b_in_HSE06_percent": 0}}, "¹⁷O": {"I": "5/2", "γ/2π_MHz/T": -5.774, "Q_barn": -0.0256, "natural_abundance_percent": 0.038, "tests_on_radicals": {"with s-like spin": {"all_electron_a_in_HSE06_MHz": -275, "VASP's_error_percent": {"HSE06": 3, "r²SCAN": 15, "PBEsol": 6}}, "with pure p spin": {"all_electron_a_in_HSE06_MHz": -58.8, "VASP's_error_percent": {"HSE06": 5, "r²SCAN": 69, "PBEsol": 19}}, "VASP's_error_in_b_in_HSE06_percent": 2}}}, "about_the_shells": "No symmetry was imposed on the runs. The approximate point group has those of the crystal's operations that keep the nearby atoms within 0.07 Å (0.2 Å in a flexible network, if its bonds match), and the main spins and their couplings within 15%, in HSE06 or on a mesh if one was run. Spins and tensors are averaged over it, since the supercell and its k-point often have less symmetry than the defect. Where they split like nuclei by more than that, the group found is too low. A shell is the nuclei of one element that lie about as far from the defect's middle and whose principal values match within about 5% of the largest, by symmetry or by chance. Its values are their mean, and its place, neighbours and axis are those of one of them. Only the defect's own atoms, those with the most spin and the most strongly coupled are given, and none that lies nearly as close to the defect's image in the next cell. The values are for one frozen structure, whose spin can be gathered on fewer atoms than ESR finds. A real centre that hops or tunnels between like distortions shows their average, and one on another of the host's sites may differ.", "approximate_point_group": "C1", "shells": [{"nucleus": "¹⁷⁷Hf", "count": 1, "role": "the defect's own and the one with the most spin in HSE06", "place_Å": "0.36 -0.56 0.30", "neighbours": "5 O at 2.09 to 2.40 Å", "spin_on_each_atom": {"HSE06": 0.97, "DD-PBE0": 0.978, "r²SCAN": 0.967, "PBEsol": 0.912}, "spin_in_its_sphere_in_HSE06": {"s": 0.006, "p": 0.022, "d": 0.757}, "isotropic_a_MHz": {"HSE06": 12.9, "DD-PBE0": 10.7, "r²SCAN": 39.2}, "axial_b_MHz": {"HSE06": 1.4, "DD-PBE0": 1.39, "r²SCAN": 1.4, "PBEsol": 1.45}, "principal_values_in_HSE06_MHz": [15.7, 12.8, 10.2]}, {"nucleus": "²⁷Al", "count": 2, "place_Å": "-1.88 0.62 1.06", "from_the_nearest_atom_with_the_most_spin_Å": 2.65, "neighbours": "5 O at 1.83 to 2.07 Å", "spin_on_each_atom": {"HSE06": 0.192, "DD-PBE0": 0.192, "r²SCAN": 0.192, "PBEsol": 0.191}, "spin_in_its_sphere_in_HSE06": {"s": 0.033, "p": 0.036, "d": 0.014}, "isotropic_a_MHz": {"HSE06": 151, "DD-PBE0": 150, "r²SCAN": 150, "PBEsol": 158}, "axial_b_MHz": {"HSE06": 8.5, "DD-PBE0": 8.61, "r²SCAN": 8.76, "PBEsol": 7.91}, "principal_values_in_HSE06_MHz": [168, 144, 141], "axis_of_b_in_HSE06": "0.82 -0.16 -0.55", "quadrupole_coupling_eQVzz/h_MHz": {"HSE06": -8.96, "DD-PBE0": -9.08, "r²SCAN": -9.02, "PBEsol": -8.39}, "η_in_HSE06": 0.33}, {"nucleus": "²⁷Al", "count": 1, "place_Å": "-1.74 0.54 -1.57", "from_the_nearest_atom_with_the_most_spin_Å": 3.02, "neighbours": "5 O at 1.88 to 2.02 Å", "spin_on_each_atom": {"HSE06": 0.095, "DD-PBE0": 0.093, "r²SCAN": 0.092, "PBEsol": 0.105}, "spin_in_its_sphere_in_HSE06": {"s": 0.014, "p": 0.013, "d": 0.006}, "isotropic_a_MHz": {"HSE06": 67.0, "DD-PBE0": 63.7, "r²SCAN": 63.9, "PBEsol": 84.7}, "axial_b_MHz": {"HSE06": 3.97, "DD-PBE0": 3.97, "r²SCAN": 4.02, "PBEsol": 3.99}, "principal_values_in_HSE06_MHz": [74.9, 64.0, 62.0], "axis_of_b_in_HSE06": "0.71 -0.44 0.55", "quadrupole_coupling_eQVzz/h_MHz": {"HSE06": -5.57, "DD-PBE0": -5.66, "r²SCAN": -5.7, "PBEsol": -5.05}, "η_in_HSE06": 0.54}, {"nucleus": "¹⁷O", "count": 1, "place_Å": "-2.62 -0.75 -0.31", "from_the_nearest_atom_with_the_most_spin_Å": 3.05, "neighbours": "4 Al at 1.82 to 2.07 Å", "spin_on_each_atom": {"HSE06": 0.068, "DD-PBE0": 0.068, "r²SCAN": 0.069, "PBEsol": 0.068}, "spin_in_its_sphere_in_HSE06": {"s": 0.008, "p": 0.033}, "isotropic_a_MHz": {"HSE06": -39.1, "DD-PBE0": -39.2, "r²SCAN": -40.9, "PBEsol": -39.4}, "core's_part_of_a_in_HSE06_MHz": 2.29, "axial_b_MHz": {"HSE06": -3.55, "DD-PBE0": -3.59, "r²SCAN": -3.69, "PBEsol": -3.4}, "principal_values_in_HSE06_MHz": [-46.2, -35.9, -35.1], "axis_of_b_in_HSE06": "0.92 0.38 0.13", "quadrupole_coupling_eQVzz/h_MHz": {"HSE06": 2.57, "DD-PBE0": 2.58, "r²SCAN": 2.48, "PBEsol": 2.38}, "η_in_HSE06": 0.55}, {"nucleus": "¹⁷O", "count": 1, "place_Å": "-1.12 -0.97 -2.53", "from_the_nearest_atom_with_the_most_spin_Å": 3.23, "neighbours": "4 Al at 1.86 to 1.98 Å", "spin_on_each_atom": {"HSE06": 0.063, "DD-PBE0": 0.062, "r²SCAN": 0.064, "PBEsol": 0.064}, "spin_in_its_sphere_in_HSE06": {"s": 0.007, "p": 0.023}, "isotropic_a_MHz": {"HSE06": -33.3, "DD-PBE0": -33.0, "r²SCAN": -35.2, "PBEsol": -35.7}, "core's_part_of_a_in_HSE06_MHz": 1.52, "axial_b_MHz": {"HSE06": -2.74, "DD-PBE0": -2.76, "r²SCAN": -2.92, "PBEsol": -2.74}, "principal_values_in_HSE06_MHz": [-38.8, -30.7, -30.5], "axis_of_b_in_HSE06": "0.39 0.39 0.84", "quadrupole_coupling_eQVzz/h_MHz": {"HSE06": 2.45, "DD-PBE0": 2.46, "r²SCAN": 2.34, "PBEsol": 2.26}, "η_in_HSE06": 0.4}, {"nucleus": "¹⁷O", "count": 1, "place_Å": "2.29 1.85 -0.32", "from_the_nearest_atom_with_the_most_spin_Å": 3.15, "neighbours": "4 Al at 1.82 to 1.97 Å", "spin_on_each_atom": {"HSE06": 0.052, "DD-PBE0": 0.051, "r²SCAN": 0.053, "PBEsol": 0.053}, "spin_in_its_sphere_in_HSE06": {"s": 0.005, "p": 0.026}, "isotropic_a_MHz": {"HSE06": -25.4, "DD-PBE0": -25.5, "r²SCAN": -27.0, "PBEsol": -25.1}, "core's_part_of_a_in_HSE06_MHz": 1.97, "axial_b_MHz": {"HSE06": -3.04, "DD-PBE0": -3.06, "r²SCAN": -3.22, "PBEsol": -3.01}, "principal_values_in_HSE06_MHz": [-31.5, -22.4, -22.3], "axis_of_b_in_HSE06": "0.91 0.40 -0.12", "quadrupole_coupling_eQVzz/h_MHz": {"HSE06": 2.2, "DD-PBE0": 2.21, "r²SCAN": 2.08, "PBEsol": 2.02}, "η_in_HSE06": 0.53}, {"nucleus": "¹⁷O", "count": 1, "place_Å": "1.34 0.66 -2.54", "from_the_nearest_atom_with_the_most_spin_Å": 3.24, "neighbours": "4 Al at 1.85 to 2.08 Å", "spin_on_each_atom": {"HSE06": 0.055, "DD-PBE0": 0.055, "r²SCAN": 0.056, "PBEsol": 0.058}, "spin_in_its_sphere_in_HSE06": {"s": 0.004, "p": 0.026}, "isotropic_a_MHz": {"HSE06": -19.4, "DD-PBE0": -19.5, "r²SCAN": -20.9, "PBEsol": -19.5}, "core's_part_of_a_in_HSE06_MHz": 2.09, "axial_b_MHz": {"HSE06": -2.88, "DD-PBE0": -2.89, "r²SCAN": -3.09, "PBEsol": -2.89}, "principal_values_in_HSE06_MHz": [-25.1, -16.7, -16.3], "axis_of_b_in_HSE06": "-0.53 -0.12 0.84", "quadrupole_coupling_eQVzz/h_MHz": {"HSE06": 2.31, "DD-PBE0": 2.33, "r²SCAN": 2.17, "PBEsol": 2.11}, "η_in_HSE06": 0.67}, {"nucleus": "¹⁷O", "count": 1, "place_Å": "-1.12 2.09 1.91", "from_the_nearest_atom_with_the_most_spin_Å": 3.44, "neighbours": "4 Al at 1.86 to 1.96 Å", "spin_on_each_atom": {"HSE06": 0.037, "DD-PBE0": 0.036, "r²SCAN": 0.037, "PBEsol": 0.038}, "spin_in_its_sphere_in_HSE06": {"s": 0.003, "p": 0.014}, "isotropic_a_MHz": {"HSE06": -16.4, "DD-PBE0": -16.2, "r²SCAN": -17.4, "PBEsol": -17.0}, "core's_part_of_a_in_HSE06_MHz": 0.97, "axial_b_MHz": {"HSE06": -1.69, "DD-PBE0": -1.69, "r²SCAN": -1.81, "PBEsol": -1.69}, "principal_values_in_HSE06_MHz": [-19.7, -14.8, -14.6], "axis_of_b_in_HSE06": "-0.36 0.69 0.63", "quadrupole_coupling_eQVzz/h_MHz": {"HSE06": 2.08, "DD-PBE0": 2.09, "r²SCAN": 1.98, "PBEsol": 1.94}, "η_in_HSE06": 0.68}], "agreement_between_methods": {"about": "Each is against HSE06. The overlap is 1 − Σ|s − s′|/Σ(|s| + |s′|) over all atoms, and is 1 where their spins are the same. The counts and the mean are over the shells above that have a principal value of 5 MHz or more in HSE06, and the mean is of the changes' sizes, in the principal value whose axis lies nearest to that of HSE06's largest.", "DD-PBE0": {"overlap_of_the_atoms'_spins": 1.0, "shells_with_the_same_sign_of_a": "8 of 8", "same_strongest_shell": true, "mean_change_in_the_largest_principal_value_percent": 3}, "r²SCAN": {"overlap_of_the_atoms'_spins": 0.99, "shells_with_the_same_sign_of_a": "8 of 8", "same_strongest_shell": true, "mean_change_in_the_largest_principal_value_percent": 25}, "PBEsol": {"overlap_of_the_atoms'_spins": 0.97, "shells_with_the_same_sign_of_a": "8 of 8", "same_strongest_shell": true, "mean_change_in_the_largest_principal_value_percent": 6}}, "host_crystal": {"space_group": "R-3c", "primitive_cell_Å": ["-4.7596 0.0000 0.0000", "2.3798 -4.1219 0.0000", "-2.3798 1.3740 4.3321"], "supercell_matrix": [[-2, -3, -1], [0, 2, -1], [3, 0, -1]], "nearest_image_Å": 12.7}, "run_times": ["a rough start in PBEsol or PBEsol+U, an HSE06 relaxation, and the couplings in HSE06 and then in the three other methods, in VASP (189 atoms): 5,847 s on 16 vCPUs (AMD EPYC).", "a rough start in PBEsol or PBEsol+U and an HSE06 relaxation of the other state, in VASP (189 atoms): 2,424 s on 16 vCPUs (AMD EPYC)."]}